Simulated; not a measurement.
{"formula": "Ag5ZnSn", "space_group": "P4/mmm", "property": "electric field gradients and quadrupole couplings", "method": {"name": "r²SCAN", "program": "dft", "known_error": "In our tests on 74 crystals, 83 quadrupole couplings of various elements lay typically 10% from the measured ones, and within 25% four times in five, though small ones can be far off."}, "notes": ["The gradients are for atoms at rest. Vzz is the tensor's principal value of largest size. A coupling is the size of eQVzz/h, for the isotope's tabulated quadrupole moment Q (Stone, IAEA, INDC(NDS)-0833, 2021). A site's number counts its element's sites in the structure's order.", "Spin–orbit coupling is left out, which can move the gradients at and beside Sn. In our tests it moved some heavy elements' by next to nothing, and Bi's in Bi₂Se₃ by over half.", "The remaining notes are on the crystal's structure and ground state.", "r²SCAN puts grey tin, the reference for Sn, about 0.1 eV per atom too far below white tin, the metal (against the real difference in Mehl et al., arXiv:2010.07168). So a metal's formation energy can be about 0.1 eV too high for each Sn atom, as our fit to measured intermetallics also finds, with a wide scatter. That changes its energy above the hull only where elemental Sn is a competing phase."], "caution": "Some of these results are doubtful; see the notes after them.", "structure": {"cell": {"a": 4.324, "c": 6.974}, "sites": [["Ag", "1a", 0, 0, 0], ["Ag", "4i", 0, 0.5, 0.2876], ["Zn", "1b", 0, 0, 0.5], ["Sn", "1c", 0.5, 0.5, 0]], "relaxed_in": "r²SCAN", "starting_structure": "a calculated one from the Alexandria database"}, "values": {"sites": {"Ag1": {"Vzz_1e21_V_per_m2": -1.75, "asymmetry": 0.0}, "Ag2": {"Vzz_1e21_V_per_m2": 1.62, "asymmetry": 0.09}, "Zn": {"Vzz_1e21_V_per_m2": 0.97, "asymmetry": 0.0, "Vzz_axis": "along c", "isotope": "67Zn", "quadrupole_coupling_size_MHz": 2.85, "highest_NQR_line_MHz": 0.854}, "Sn": {"Vzz_1e21_V_per_m2": -3.71, "asymmetry": 0.0}}}, "ground_state": {"method": "r²SCAN", "program": "dft", "energy_above_hull_meV_per_atom": 96, "magnetic_order": "none"}, "notes_on_the_results": {"notes": ["At Zn, a coarser mesh of k-points changes the gradient by 19%.", "At Ag1, Ag2 and Sn, a coarser mesh of k-points may change the gradient by up to a quarter, or by 0.04 × 10²¹ V/m² where it is small."]}, "run_times": {"this_property": ["r²SCAN single point with electric field gradients (7 atoms, 3,072 k-points): 14 s on 16 vCPUs (AMD EPYC).", "r²SCAN single point with electric field gradients (7 atoms, 1,440 k-points): 23 s on 4 vCPUs (AMD EPYC).", "Together these used 5.3 vCPU-minutes."]}}